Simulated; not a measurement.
{"formula": "Cs3PtO4", "space_group": "I4/mmm", "property": "Bader charges", "method": {"name": "r²SCAN, with Bader's analysis of the density", "program": "our DFT code", "known_error": "In our tests on over 100 crystals, our DFT code's and VASP's mean charges of an element differed by 0.01 e in the median, and by about 0.3 e at most, in perchlorates, where our DFT code's match a calculation with all the electrons."}, "notes": ["A Bader charge is not an oxidation state: in a salt it's usually smaller, and in an alloy it also counts how the atoms share the space.", "Our own script averages the atoms' charges, and gives any maximum of the density on a bond between two like atoms of a non-metal or metalloid to those atoms.", "The values leave out spin–orbit coupling.", "The remaining notes are on the crystal's structure and ground state.", "The magnetic orders were compared without spin–orbit coupling, which is strong on Pt, and can change which is lowest.", "r²SCAN can choose the wrong magnetic order, or give one to a crystal that really has none."], "caution": "The crystal's structure or ground state is in some doubt; see the notes after the results.", "structure": {"cell": {"a": 6.858, "c": 7.839}, "sites": [["Cs", "2a", 0, 0, 0], ["Cs", "4d", 0, 0.5, 0.25], ["Pt", "2b", 0, 0, 0.5], ["O", "8h", 0.3055, 0.3055, 0]], "relaxed_in": "r²SCAN", "starting_structure": "a calculated one from the Alexandria database"}, "values": {"mean_charges_e": {"Cs": 0.86, "Pt": 1.38, "O": -0.99}, "mean_basin_volumes_Å3": {"Cs": 33.2, "Pt": 20.2, "O": 16.2}}, "ground_state": {"method": "r²SCAN", "program": "our DFT code", "energy_above_hull_meV_per_atom": 0, "magnetic_order": "antiferromagnetic"}, "notes_on_the_results": {"notes": ["The remaining notes are on the crystal's structure and ground state.", "Without a U, the gap in r²SCAN of a compound with moments on an open d shell can be several times too narrow."]}, "run_times": {"this_property": ["Our DFT code, r²SCAN single point with Bader charges (16 atoms, 96 k-points, spin-polarised): 57 s on 4 vCPUs (Intel Xeon)."]}}